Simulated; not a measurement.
{"formula": "In2HfI4Br2", "space_group": "C2/m", "property": "refractive index and optical absorption", "method": {"name": "r²SCAN+rVV10 by independent particles, moved to HSE06's gap, without excitons, local fields, phonons or spin–orbit coupling", "program": "dft", "known_error": "In our tests on 54 crystals with direct gaps over 1.2 eV, it missed the refractive index measured below the gap by 3% on average, while Abbe numbers were about a quarter too high, and absorption near the edge was often only half the measured."}, "notes": ["If p, d or f levels of I form a band edge, spin–orbit coupling mixes them, which can brighten a weak or forbidden transition, though not one that parity forbids, and can shrink the spread between polarisations.", "The onsets share the error of HSE06's gap. In our tests on 31 oxides and halides of Zn, Cd, Ga, In, Ge, Sn or Sb, HSE06's gap was nearly always narrower than the measured one, by 0.55 eV on average.", "Coordinates of k are in the reciprocal axes of the conventional cell.", "The remaining notes are on the crystal's structure and ground state.", "The gap of a halide in r²SCAN+rVV10 is typically 25 to 35% too narrow, by our tests."], "caution": "Some of these results are doubtful; see the notes after them.", "values": {"refractive_index_at_long_wavelengths": 2.37, "electronic_permittivity": 5.63, "refractive_index_at_589_nm": 2.57, "refractive_index_at_589_nm_by_polarisation": {"at 62° from c": 2.5, "along b": 2.54, "at 24° from a": 2.65}, "birefringence_at_long_wavelengths": 0.09, "birefringence_at_589_nm": 0.15, "abbe_number": 8.1, "onset_of_direct_absorption_at_1_per_μm_eV": 2.94, "onset_above_band_gap_eV": 0.25, "onset_of_direct_absorption_at_10_per_μm_eV": 3.17, "direct_absorption_at_589_nm_per_μm": 0, "efficiency_of_an_ideal_solar_cell_0.5_μm_thick_by_direct_absorption_percent": 4.8}, "structure": {"cell": {"a": 12.983, "b": 7.965, "c": 7.997, "beta": 127.76}, "sites": [["In", "4i", 0.2435, 0, 0.7495], ["Hf", "2a", 0, 0, 0], ["I", "8j", 0.0438, 0.2509, 0.7959], ["Br", "4i", 0.2441, 0, 0.3166]], "relaxed_in": "r²SCAN+rVV10", "starting_structure": "a calculated one from the Alexandria database"}, "ground_state": {"method": "r²SCAN+rVV10", "program": "dft", "energy_above_hull_meV_per_atom": 16, "magnetic_order": "none"}, "notes_on_the_results": {"notes": ["Every transition is moved up by 0.54 eV, which makes the least direct gap 2.91 eV, as in HSE06. The band gap in HSE06 is 2.69 eV, and without phonons nothing is absorbed between the two.", "The transition across r²SCAN+rVV10's least direct gap, at a point near k = (0.08, 0, 0.25), is weak: its Kane energy 2|p|²/m is 0.33 eV, as a mean over polarisations. The first transition at that point whose mean Kane energy is 1 eV or more lies 0.50 eV higher.", "Some polarisation reaches 1 per μm at 2.91 eV, and at 3.03 eV all of them do, a spread of 0.12 eV. The first polarisation lies at 24° from c and the last at 61° from c, 85° apart.", "Up to 10 eV, the mean ε₂, smoothed by 0.1 eV, has peaks of 7.2 at 4.0 eV and 7.2 at 5.2 eV.", "Sunlight (AM1.5G) offers 4.1 mA/cm² above the band gap of 2.69 eV, of which a film 500 nm thick on a mirror, with no reflection at its front, absorbs 2.2 by direct transitions. With only the radiative loss of a perfect absorber with that gap, a film's efficiency would be 4.8%.", "Spin–orbit coupling, which is left out, narrows the least direct gap by 0.15 eV, and may move the onsets by as much."]}, "run_times": {"this_property": ["HSE06 single point with band energies (9 atoms, 3×3×3 k-mesh, bands at 9 k-points): 25 s on 16 vCPUs (Intel Xeon).", "r²SCAN+rVV10 single point with independent-particle optics (9 atoms, 60 k-points, 128 bands, k·p interpolation between the k-points): 98 s on 4 vCPUs (Intel Xeon).", "r²SCAN+rVV10 single point with independent-particle optics (9 atoms, 60 k-points, 1 k-point for the optics, 25 empty bands): 54 s on 4 vCPUs (Intel Xeon).", "Together these used 17 vCPU-minutes."]}}